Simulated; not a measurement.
{"formula": "Ag2(O2)F3", "space_group": "P-1", "property": "lattice thermal conductivity", "of": {"temperature_K": 300}, "method": {"name": "harmonic phonons by finite displacements in r²SCAN", "program": "Our DFT code for the forces and phonopy 4.13 for the interpolation, with our own scripts for the force constants and sums", "known_error": "In our tests of r²SCAN, 11 of 136 crystals with a measured structure had an imaginary mode, and in 7 crystals whose lowest mode was at 20i to 73i cm⁻¹, VASP's lay within 9 cm⁻¹ of it."}, "notes": ["The electrons are smeared by 0.15 eV, which weakens any anomaly that comes from the Fermi surface.", "The k-points can move a metal's low modes far: in our tests a denser mesh raised one by half in one metal, and made a large imaginary one real in another.", "The spectrum is that of this magnetic state, and weak moments that the real metal lacks could hide an instability.", "The remaining notes are on the crystal's structure and ground state.", "r²SCAN can give a metal moments that are too large, or that the real one lacks, and can choose the wrong order."], "caution": "Some of these results are doubtful; see the notes after them.", "structure": {"cell": {"a": 3.689, "b": 5.72, "c": 4.777, "alpha": 76.64, "beta": 83.76, "gamma": 84.52}, "sites": [["Ag", "2i", 0.331, 0.2935, 0.8474], ["O", "2i", 0.4013, 0.9382, 0.4577], ["F", "1a", 0, 0, 0], ["F", "2i", 0.2387, 0.4649, 0.2423]], "relaxed_in": "r²SCAN", "starting_structure": "a calculated one from the Alexandria database"}, "values": {"conductivity_W_per_m_K": null}, "ground_state": {"method": "r²SCAN", "program": "our DFT code", "energy_above_hull_meV_per_atom": 77, "magnetic_order": "antiferromagnetic", "kind_of_order_is_decided_in_this_method": false}, "notes_on_the_results": {"notes": ["No conductivity was calculated, since the Boltzmann equation needs every phonon to be real.", "The imaginary modes weren't calculated again with more k-points, although too few can make one where the bands are steep.", "There are imaginary modes at 4 of the 8 wavevectors that were calculated. The lowest calculated mode is 103i cm⁻¹ at Γ. It has 79% of its kinetic energy on F, 11% on Ag and 11% on O. F moves furthest. So in r²SCAN the crystal would distort at 0 K, but that functional can invent such a mode in a magnetic metal. In our test it gave a stable ferromagnet (hcp Co) a mode of about 250i cm⁻¹ in two codes, where PBEsol has a real one at 266 cm⁻¹.", "The remaining notes are on the crystal's structure and ground state.", "The magnetic order is undecided, since the lowest states are too close to rank with confidence.", "The crystal's O₂ or O₃ groups have unpaired electrons, which r²SCAN spreads into a band. The superoxides of K, Rb and Cs are really insulators (Kováčik et al., 2012, arXiv:1206.1423), and this crystal may well be one too."]}, "run_times": {"this_property": ["Our DFT code, r²SCAN single point, 109 runs (spin-polarised): from 35 s (14 atoms, 560 k-points) to 4.3 min (28 atoms, 280 k-points) on 16 vCPUs, summing to 3.3 h.", "phonopy, phonon spectrum and thermal properties from given force constants (7 atoms): 1 s on 4 vCPUs (AMD EPYC).", "phonopy, phonon density of states from given force constants (7 atoms): 1 s on 4 vCPUs (AMD EPYC).", "Together these used 52 vCPU-hours."]}}